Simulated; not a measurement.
{"formula": "SrTiO3", "space_group": "Pm-3m", "property": "point defect", "of": {"defect": "Sr on Ti's site"}, "method": {"name": "r²SCAN supercell at one k-point, searched from several starting structures in PBEsol, corrected for its size, and set against HSE06's band edges", "program": "VASP 6.6.1, with our DFT code for the band edges and the permittivity, and pydefect 0.10.1 for the correction", "known_error": "This sort of defect wasn't checked systematically, but donors' levels deeper than 0.1 eV were 0.4 eV from measured ones on average, and anion vacancies' 0.6 eV; formation energies were 0.5 eV off for Schottky and Frenkel pairs, nearly all in halides, and a like calculation of neutral oxygen vacancies was 0.8 eV off."}, "notes": ["Charges from 0 to −2 were calculated, in a supercell of 60 atoms whose images lie 9.6 Å apart. There, at one mean-value k-point, away from Γ, VASP relaxed eight defect structures with PBEsol, and then, with r²SCAN, the best at each charge that the defect held. A relaxation stops, often at its first step in the second functional, once it is predicted to gain under 4 meV more in the first or 8 meV in the second, and that gain is counted. One that runs out of steps may have up to 50 meV left. The size correction (after Kumagai and Oba) uses a static permittivity taken as over 200. In our DFT code's perturbation theory with r²SCAN a polar vibration is imaginary, at 87i cm⁻¹, so the crystal has no static permittivity of its own, and that vibration is taken as real and very soft.", "Only the nearest neighbours are listed, so longer bonds may be left out.", "The remaining notes are on the crystal's structure and ground state.", "The gap in r²SCAN is typically 20 to 30% too narrow, by our tests."], "caution": "Some of these results are doubtful; see the notes after them.", "values": {"stable_charges": null, "transition_levels": null, "formation_energy_with_fermi_level_at_valence_band_top_eV": null, "formation_energy_with_fermi_level_in_mid_gap_eV": null}, "structure": {"cell": {"a": 3.907}, "sites": [["Sr", "1a", 0, 0, 0], ["Ti", "1b", 0.5, 0.5, 0.5], ["O", "3c", 0, 0.5, 0.5]], "relaxed_in": "r²SCAN", "starting_structure": "a measured one from the Crystallography Open Database"}, "ground_state": {"method": "r²SCAN", "program": "our DFT code", "energy_above_hull_meV_per_atom": 0, "magnetic_order": "none"}, "notes_on_the_results": {"notes": ["The perfect crystal gains by a distortion that a defect or a carrier set off in another calculation, so it is probably unstable at 0 K, and these numbers are for the undistorted form.", "The band edges are HSE06's, by our DFT code, 3.3 eV apart. Aligned by the mean electrostatic potential, HSE06's valence-band top lies 0.70 eV below r²SCAN's, and its conduction-band bottom 0.40 eV above r²SCAN's, whose gap is 2.24 eV with the supercell's settings. Unless it is said below, a deep level stays put while those edges move, so its depth changes by that edge's shift.", "The defect's levels aren't settled, since at a charge of 0 a run didn't finish or didn't settle.", "The study goes on without counting those runs of the defect, so none of the numbers below is settled. As the Fermi level rises through the gap, the defect's charge goes from 0 to −1, then −2. (0/−1) isn't settled: at a charge of 0, a state that holds its hole may be missing. (−1/−2) lies 0.66 eV above the valence-band top and 2.67 eV below the conduction-band bottom: its hole traps itself on a pair of O that were 2.57 Å apart. That comes from the closed shell's own orbital, counted from the band edge, which avoids the self-interaction that spreads such a carrier. This level moves with that edge, so HSE06's shift is no part of its depth. It isn't known whether the defect can turn positive.", "At a charge of −2, it has 6 O at 2.23 to 2.27 Å, where Ti had 6 O at 1.95 Å. At a charge of −1 the defect has the trapped hole. It is shared by two O, which close from 2.57 to 2.19 Å and hold 46% and 32% of its orbital.", "Formation energy, not settled: 3.52 eV with the Fermi level in mid-gap (6.19 eV or less at the valence-band top and 0.18 eV at the conduction-band bottom), under the conditions of growth that favour the defect most, with chemical potentials, counted from the elements at 0 K, of −5.12 eV for Sr and −8.85 eV for Ti, in equilibrium with O₂ gas at 1000 K and 1 bar and solid Sr₄Ti₃O₁₀ from the Materials Project. Under the conditions that favour it least, it costs 5.16 eV more.", "At a charge of −1 the defect can capture an electron from the conduction-band bottom, which frees 2.67 eV. Its luminescence isn't settled, since its levels aren't, so these numbers are only for information. The atoms then move, by 4.9 amu^½ Å in mass-weighted distance, and give 1.36 eV to phonons, so the emission peaks at 1.31 eV. Of that relaxation, 0.37 eV is the correction for the cell's size, mostly for the ions' polarisation beyond it. The motion and its forces are only those within the cell. By the forces that set off that motion, the phonons' mean energy is 63 meV, and so the Huang–Rhys factor is 22. That makes the band 0.69 eV wide at half its height in the cold, and 0.75 eV at 300 K. The two states' parabolas cross 0.32 eV up, which is the classical barrier to capture without light. Any error in HSE06's gap passes into these energies.", "At a charge of 0 at least one starting structure didn't settle, or rearranged the whole cell, and is left out.", "These further numbers aren't settled. By r²SCAN's own states, at 0, −1 and −2, without the trapped one, (0/−1) lies 0.03 eV above the valence-band top."]}, "run_times": {"this_property": ["Our DFT code, r²SCAN single point (5 atoms, 128 k-points): 6 s on 4 vCPUs (Intel Xeon Platinum 8259CL).", "Our DFT code, HSE06 single point (5 atoms, 128 k-points): 5 s on 16 vCPUs (AMD EPYC).", "Our DFT code, r²SCAN single point with band energies (5 atoms, 500 k-points, bands at 4 k-points): 4 s on 4 vCPUs (AMD EPYC).", "Our DFT code, r²SCAN DFPT Γ-point phonons, permittivity and Born charges with their ground state (5 atoms, 256 k-points, 256-point k-mesh for the density and further k-points of its own for the field's response): 16 s on 4 vCPUs (Intel Xeon 6975P-C).", "pydefect, finite-size charge corrections, 15 runs: 1 to 3 s each on 4 vCPUs (AMD EPYC), summing to 32 s.", "Its runs, timed or not, include those on the perfect crystal, and any on an element, but not those behind its hull of competing phases."]}}